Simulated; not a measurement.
{"formula": "Ca3AlBi3", "space_group": "Cmce", "property": "relaxed structure and formation energy", "method": {"name": "r²SCAN+rVV10", "program": "dft"}, "notes": ["A learned potential took the relaxation's first steps, and DFT finished it. No distortion of lower symmetry was looked for, except any that an order of spins or orbitals brings, so the crystal may be unstable against one.", "The hull is built from a list of measured and predicted phases of these elements, in the same method. Most of those were relaxed by a learned potential and then loosely by DFT, which in a few left the potential's cell as it was.", "Without spin–orbit coupling, which lowers free atoms of Tl, Pb, Bi and Po, the cohesive energy is too high.", "A label such as Ca1 counts that element's sites, in the structure's order.", "The formation energy is relative to fcc Ca, fcc Al and rhombohedral Bi.", "Without spin–orbit coupling, the gap in r²SCAN+rVV10 of a compound of Pb, Bi or Po can be far wider than the real one, as it is in PbTe and Bi₂Te₃.", "With spin–orbit coupling a gap in r²SCAN+rVV10 is usually too narrow, so it needn't be nearer the real one than the gap without."], "caution": "Some of these results are doubtful; see the notes after them.", "values": {"formation_energy_eV_per_atom": -0.81, "energy_above_hull_meV_per_atom": 29, "cohesive_energy_eV_per_atom": 3.39, "band_gap_eV": 0.51, "gap_is_direct": true, "least_direct_gap_eV": 0.51, "density_g_per_cm3": 5.77, "volume_Å3_per_atom": 31.82, "magnetic_order": "none", "formation_energy_with_spin_orbit_eV_per_atom": -0.784, "band_gap_with_spin_orbit_eV": 0.0, "states_at_fermi_level_with_spin_orbit_per_eV_per_atom": null, "dimensions_of_bonding": 3, "is_polar": false, "nearest_neighbours_Å": {"Al–Bi": 2.73, "Ca–Al": 3.17, "Ca–Bi": 3.2}, "neighbours": {"Ca1": "6 Bi at 3.20 to 3.58 Å and 2 Al at 3.28 Å", "Ca2": "1 Al at 3.17 Å and 6 Bi at 3.22 to 3.58 Å", "Al": "4 Bi (2 at 2.73 and 2 at 2.77 Å) and 4 Ca (2 at 3.17 and 2 at 3.28 Å)", "Bi1": "2 Al at 2.77 Å (78° apart) and 6 Ca (2 at 3.20, 1 at 3.44 and 3 at 3.58 Å)", "Bi2": "1 Al at 2.73 Å and 6 Ca at 3.22 to 3.54 Å"}, "shortest_distances_of_other_pairs_Å": {"Al–Al": 3.49}, "lowest_mixture_of_other_formulas": [{"formula": "Ca5Al2Bi6", "space_group": "Pbam", "share_of_atoms": 0.531, "formation_energy_eV_per_atom": -0.759, "structure_is_from": "the Materials Project"}, {"formula": "Ca11AlBi9", "space_group": "Iba2", "share_of_atoms": 0.429, "formation_energy_eV_per_atom": -1.007, "structure_is_by_analogy": true}, {"formula": "Al", "share_of_atoms": 0.041}], "energy_above_that_mixture_meV_per_atom": 24}, "structure": {"cell": {"a": 20.029, "b": 6.748, "c": 13.183}, "sites": [["Ca", "8f", 0, 0.1949, 0.1416], ["Ca", "16g", 0.1771, 0.203, 0.8732], ["Al", "8d", 0.4129, 0, 0], ["Bi", "8f", 0, 0.2234, 0.3837], ["Bi", "16g", 0.1624, 0.2256, 0.6278]], "relaxed_in": "r²SCAN+rVV10", "before_relaxation": {"source": "a calculated one from the Alexandria database", "space_group": "Cmce", "cell": {"a": 20.297, "b": 6.822, "c": 13.326}, "sites": [["Ca", "8f", 0, 0.1968, 0.1399], ["Ca", "16g", 0.1774, 0.2038, 0.8752], ["Al", "8d", 0.4127, 0, 0], ["Bi", "8f", 0, 0.2226, 0.3825], ["Bi", "16g", 0.1625, 0.226, 0.6294]]}}, "notes_on_the_results": {"notes": ["The values with spin–orbit coupling rest on a further run, with no atom moved. All the others leave it out. In our tests on four compounds of Pb, formation energies lay 0.12 eV per atom below measured enthalpies on average without the coupling, and 0.03 below with it. Its states at the Fermi level have no value with spin–orbit coupling, since the mesh of k-points doesn't resolve so few.", "With a gap as narrow as this crystal's, r²SCAN+rVV10 can put the wrong valley lowest, as it does in Ge.", "The crystal lies 29 meV per atom above another structure of this formula, one built by analogy with a form of Ca₃AlSb₃, in space group Pnma. That structure has a formation energy of −0.838 eV per atom and 30.8 Å³ per atom, and is listed with 28 atoms in its primitive cell. On its own mesh of k-points, that structure's gap is 0.3 eV in r²SCAN+rVV10 (a full calculation, which looks between those k-points, may find it up to 1 eV narrower, or closed).", "No moments survive from a start with parallel spins.", "The band gap is direct, at Γ.", "With spin–orbit coupling any gap is at most 0.03 eV."], "on_the_method": {"known_error": "On compounds with a large volume per atom in our tests, it missed measured formation enthalpies by 0.06 eV per atom and volumes by 1.7% on average. Its competing phases and elements may have used any of our builds. Put on one zero, their energies agreed within 0.13 meV per atom in nine of ten, but about one magnetic run in fifty ended in another state."}}, "run_times": {"relaxation_and_ground_state": ["The learned potential PET-MAD, first guess at the structure, which DFT may not use (28 atoms): 12 s on 4 vCPUs (Intel Xeon).", "r²SCAN+rVV10 single point, 2 runs (28 atoms): 15 s (48 k-points) and 16 s (12 k-points, spin-polarised) on 16 vCPUs.", "r²SCAN+rVV10 single point (28 atoms, 16 k-points): 43 s on 4 vCPUs (Intel Xeon).", "r²SCAN+rVV10 relaxation (28 atoms, 24 k-points, 5 steps): 26 s on 16 vCPUs (Intel Xeon).", "r²SCAN+rVV10 single point with band energies, 2 runs (28 atoms, 45 k-points): 25 s (bands at 4 k-points) and 64 s (bands at 49 k-points) on 16 vCPUs (Intel Xeon).", "r²SCAN+rVV10+SOC single point with band energies (28 atoms, 16 k-points, bands at 9 k-points): 59 s on 16 vCPUs (Intel Xeon).", "r²SCAN+rVV10+SOC single point with density of states (28 atoms, 36 k-points, 288-point k-mesh for the density of states): 31 min on 16 vCPUs (Intel Xeon).", "Together these used 9.3 vCPU-hours."]}}